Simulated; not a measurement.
{"formula": "Co2As2O5", "space_group": "P-1", "property": "band gap", "method": {"name": "HSE06, without phonons or spin–orbit coupling", "program": "dft", "known_error": "In our tests on 44 magnetic insulators of 3d metals, HSE06 missed the measured gap, mostly an edge of absorption, by 0.7 eV on average, and was usually too wide."}, "notes": ["The least direct gap is taken within one spin.", "HSE06's band edges were sought on its k-mesh, at points where the ground state's bands lie at or near their edges, and where its own levels pointed to a narrower gap. So a place that symmetry doesn't fix is usually taken from those bands, and is only rough.", "Excitations within a partly filled d shell can absorb light far below this gap.", "Coordinates of k are in the reciprocal axes of the conventional cell.", "The remaining notes are on the crystal's structure and ground state.", "r²SCAN+U can choose the wrong magnetic order, or give one to a crystal that really has none."], "caution": "The crystal's structure or ground state is in some doubt; see the notes after the results.", "values": {"band_gap_eV": 3.85, "gap_type": "indirect, but nearly direct", "valence_top_at": "near k = (0.14, 0.14, 0.48)", "conduction_bottom_at": "Γ", "least_direct_gap_eV": 3.87, "least_direct_gap_at": "Γ", "sizes_of_the_largest_moments_within_atomic_spheres_μB": {"Co": 2.62}}, "structure": {"cell": {"a": 6.265, "b": 9.307, "c": 9.311, "alpha": 65.97, "beta": 78.62, "gamma": 81.98}, "sites": [["Co", "2i", 0.1023, 0.1567, 0.4135], ["Co", "2i", 0.1755, 0.5428, 0.734], ["Co", "2i", 0.3584, 0.3681, 0.0579], ["Co", "2i", 0.4021, 0.8458, 0.6089], ["As", "2i", 0.1131, 0.7476, 0.9642], ["As", "2i", 0.2373, 0.1696, 0.7208], ["As", "2i", 0.2732, 0.9874, 0.2251], ["As", "2i", 0.2851, 0.4908, 0.3906], ["O", "2i", 0.0887, 0.3873, 0.3678], ["O", "2i", 0.1161, 0.7574, 0.7667], ["O", "2i", 0.1267, 0.358, 0.9433], ["O", "2i", 0.1901, 0.9067, 0.4366], ["O", "2i", 0.2749, 0.3781, 0.6086], ["O", "2i", 0.3218, 0.5941, 0.0252], ["O", "2i", 0.3225, 0.0916, 0.571], ["O", "2i", 0.3749, 0.156, 0.2351], ["O", "2i", 0.4778, 0.6106, 0.6671], ["O", "2i", 0.4827, 0.1259, 0.8047]], "relaxed_in": "r²SCAN+U (U = 2.3 eV on Co)", "starting_structure": "a calculated one from the Materials Project"}, "ground_state": {"method": "r²SCAN+U", "program": "dft", "energy_above_hull_meV_per_atom": 0, "band_gap_eV": 2.8, "magnetic_order": "ferrimagnetic", "kind_of_order_is_decided_in_this_method": false}, "notes_on_the_results": {"notes": ["Both edges belong to the minority spin.", "The remaining notes are on the crystal's structure and ground state.", "The magnetic order is undecided, since the lowest states are too close to rank with confidence.", "The gap depends on the order: in r²SCAN+U and on the same k-points, another state, with opposed spins and no net moment, has a gap that is 0.12 eV wider."]}, "run_times": {"this_property": ["HSE06 single point with band energies (36 atoms, 18 k-points, bands at 8 k-points, spin-polarised): 3.2 min on 32 vCPUs (AMD EPYC)."]}}